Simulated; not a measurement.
{"formula": "Sr11Ga4Sn3", "space_group": "Fm-3m", "property": "dilute substitutional solute", "of": {"solute": "Si"}, "method": {"name": "r²SCAN supercell, relaxed in a fixed cell and corrected for its strain", "program": "dft", "known_error": "In pure non-magnetic metals, plain r²SCAN missed 22 measured heats of solution by 0.13 eV on average and up to 0.5, 32 changes of volume by 0.6 Å³ and up to 3.8, with transition metals' the worst, and 18 bindings with a vacancy by 0.07 eV and up to 0.2, and all three heats at saturation were 0.3 to 0.7 eV too high; no compound was checked; no magnet was checked in this functional."}, "notes": ["One atom of Si took the place of one of Sr or Sn or Ga in an antiferromagnetic supercell of 72 atoms that repeats every 12.2 Å, and the atoms were relaxed in the fixed cell. Each of nine unlike sites was calculated.", "An element's sites are numbered in the order in which the structure lists them.", "The values leave out spin–orbit coupling."], "caution": "The crystal's structure or ground state is in some doubt; see the notes after the results.", "values": {"replaces": "Sr", "site": ["Sr", "4a", 0, 0, 0], "heat_of_solution_from_its_element_eV": -1.68, "chemical_potential_of_the_replaced_atom_for_that_heat_from_its_element_eV": 0.0, "heat_of_solution_at_saturation_eV": -0.29, "change_of_volume_Å3_per_solute_atom": -55.8}, "structure": {"cell": {"a": 17.218}, "sites": [["Sr", "4a", 0, 0, 0], ["Sr", "4b", 0.5, 0.5, 0.5], ["Sr", "32f", 0.3691, 0.3691, 0.3691], ["Sr", "48h", 0, 0.1668, 0.1668], ["Ga", "32f", 0.1944, 0.1944, 0.1944], ["Sn", "24e", 0.2836, 0, 0]], "relaxed_in": "r²SCAN", "starting_structure": "a calculated one from the Materials Project"}, "ground_state": {"method": "r²SCAN", "program": "dft", "energy_above_hull_meV_per_atom": 16, "magnetic_order": "antiferromagnetic"}, "notes_on_the_results": {"notes": ["Its heat of solution on Sr1 is −1.68 eV, counted from Si (space group Fd-3m), so dissolving it gives off heat. That is for the growth of the host that favours the solute most, with a chemical potential, counted from the element at 0 K, of 0.00 eV for Sr, in equilibrium with elemental Sr. The heat would be −1.24 eV on Sn, −0.82 eV on Ga, −0.75 eV on Ga, 0.24 eV on Sr4, 0.86 eV on Sr4, 1.93 eV on Sr2, 3.08 eV on Sr3 and 3.30 eV on Sr3, in the growth that favours each. At saturation the heat on Sr1 is −0.29 eV, with chemical potentials, counted from the elements at 0 K, of −1.39 eV for Si and 0.00 eV for Sr, in equilibrium with elemental Sr and solid Sr₂Si from the Materials Project. With little or no cost even then, it may dissolve far beyond the dilute limit, or form a compound that isn't listed.", "With the Si on Sr1, relaxing moves the nearest atoms: 12 Sr by 0.19 to 0.34 Å inwards. The Si stays on the site, and as nearest neighbours has 12 Sr at 3.71 to 3.88 Å. By the cell's stress and the host's bulk modulus, each atom of Si would shrink the crystal by 55.8 Å³, or 157% of a mean atom's volume. For the fixed cell's strain, 0.08 eV has been taken off its energy there. For a large misfit, larger cells changed the heats by up to 0.2 eV in our three tests, and may change them by more. One Sr lies 12.2 Å away, about as far as the supercell reaches, yet its bond to one Sr, which is 8.1 Å from the defect, goes from 4.06 to 4.24 Å. So the distortion may be that of the defect and its copies together, and a lone one's may differ. This state has no moments, and no run started with one on the solute.", "On Sn the Si would change the volume by −14.5 Å³, has next to no moment, and has 9 Sr at 3.40 to 3.66 Å. On Ga it would change the volume by −2.4 Å³, has next to no moment, and has 3 Ga at 2.58 Å. On Ga it would change the volume by −2.0 Å³, has next to no moment, and has 3 Ga at 2.59 Å. On Sr4 it would change the volume by +2.2 Å³, ends 2.51 Å off the site, has next to no moment, and has 2 Ga at 2.42 Å and 2 Sr at 2.89 Å.", "No site between the atoms was calculated. Each cell was relaxed again after the Si had been pushed 0.3 Å off its place, so that no symmetry could hold it. That lowered the cell's energy by 0.07 eV for the lone Si on Ga, 1.11 eV for the lone Si on Sr4 and 0.26 eV for the lone Si on Sr2, and the results above are for those forms. A lower form may still have been missed. Zero-point motion and the entropy of vibrations are left out.", "The remaining notes are on the crystal's structure and ground state.", "DFT often gives a metal weak moments that the real one lacks, so this one's may not be real."]}, "run_times": {"this_property": ["Choice of a supercell: 2 s on 16 vCPUs (AMD EPYC).", "r²SCAN single point, 20 runs (72 atoms, 64 k-points): from 53 s to 33 min (both of those: spin-polarised) on 16 vCPUs, summing to 4.5 h.", "r²SCAN single point, 6 runs (72 atoms, 64 k-points, spin-polarised): 15 to 28 min each on 32 vCPUs, summing to 2.0 h.", "r²SCAN relaxation in a fixed cell, 32 runs (72 atoms, 16 k-points): from 62 s (spin-polarised, 5 steps) to 1.7 h (spin-polarised, 42 steps) on 16 vCPUs, summing to 12 h.", "Together these used 319 vCPU-hours.", "Its runs, timed or not, include those on the perfect crystal, but not any shared ones behind its elements' energies and its competing phases."]}}